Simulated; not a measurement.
{"formula": "Li4CoCr3O8", "space_group": "P2/m", "property": "Bader charges", "method": {"name": "r²SCAN+U (U = 2.3 eV on Co and 1 eV on Cr), with Bader's analysis of the density", "program": "our DFT code", "known_error": "In our tests on over 100 crystals, our DFT code's and VASP's mean charges of an element differed by 0.01 e in the median, and by about 0.3 e at most, in perchlorates, where our DFT code's match a calculation with all the electrons."}, "notes": ["Sites are numbered by element in the order of the structure's list, and are given only where an element's atoms differ by 0.05 e or more.", "A Bader charge is not an oxidation state: in a salt it's usually smaller, and in an alloy it also counts how the atoms share the space.", "Our own script averages the atoms' charges, and gives any maximum of the density on a bond between two like atoms of a non-metal or metalloid to those atoms.", "The remaining notes are on the crystal's structure and ground state.", "In our tests on oxides, the gap in r²SCAN with a U missed measured ones by 0.5 eV on average, and was about as often too wide as too narrow.", "r²SCAN+U can choose the wrong magnetic order, or give one to a crystal that really has none."], "values": {"mean_charges_e": {"Li": 0.9, "Co": 1.46, "Cr": 1.82, "O": -1.32}, "charges_of_unlike_sites_e": {"O1": -1.3, "O2": -1.36, "O3": -1.3}, "mean_basin_volumes_Å3": {"Li": 2.9, "Co": 7.2, "Cr": 7.4, "O": 11.9}}, "structure": {"cell": {"a": 4.97, "b": 5.761, "c": 5.049, "beta": 109.12}, "sites": [["Li", "1a", 0, 0, 0], ["Li", "1b", 0, 0.5, 0], ["Li", "2j", 0.5, 0.2443, 0], ["Co", "1g", 0.5, 0, 0.5], ["Cr", "1h", 0.5, 0.5, 0.5], ["Cr", "2k", 0, 0.247, 0.5], ["O", "2m", 0.2499, 0, 0.7246], ["O", "2n", 0.2393, 0.5, 0.729], ["O", "4o", 0.2626, 0.2437, 0.2757]], "relaxed_in": "r²SCAN+U (U = 2.3 eV on Co and 1 eV on Cr)", "starting_structure": "a calculated one from the Materials Project"}, "ground_state": {"method": "r²SCAN+U", "program": "our DFT code", "energy_above_hull_meV_per_atom": 5, "magnetic_order": "antiferromagnetic"}, "run_times": {"this_property": ["Our DFT code, r²SCAN+U single point with Bader charges (32 atoms, 144 k-points, spin-polarised): 64 s on 16 vCPUs (AMD EPYC)."]}}